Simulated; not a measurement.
{"formula": "CrRhAsO6", "space_group": "P-31c", "property": "magnetic ground state among collinear orders", "method": {"name": "r²SCAN+U (U = 1 eV on Cr)", "program": "dft", "known_error": "On oxides and halides with a U in our tests, it told rightly whether a magnet has a net moment or is an antiferromagnet in 158 of 184, missed measured ordered moments by 0.3 μB on average, and gave an order to 10 of 11 that really have none. Its competing phases and elements may have used any of our builds. Put on one zero, their energies agreed within 0.13 meV per atom in nine of ten, but about one magnetic run in fifty ended in another state."}, "notes": ["The moments are spins alone, and a site's is that within a sphere whose radius is about 0.4 of its atom's shortest bond.", "The polarisation is averaged over about 0.1 eV."], "caution": "Some of these results are doubtful; see the notes after them.", "values": {"magnetic_order": "ferromagnetic", "kind_of_order_is_decided_in_this_method": true, "net_moment_μB_per_formula_unit": 2.0, "magnetisation_T": 0.27, "site_moments_μB": {"Cr": 2.18, "Rh": -0.2, "O": -0.07}, "spin_polarisation_at_fermi_level_percent": 100, "whole_band_gap_of_the_insulating_spin_eV": 1.58, "list_of_orders": [{"order": "parallel spins", "energy_meV_per_magnetic_atom": 0}, {"order": "spins opposed in 2/3 of the Cr–Cr pairs at 4.88 Å and 2/3 at 5.06 Å", "energy_meV_per_magnetic_atom": 49}, {"order": "spins opposed in none of the Cr–Cr pairs at 4.88 Å and all at 5.06 Å", "energy_meV_per_magnetic_atom": 93}, {"order": "spins opposed in 2/3 of the Cr–Cr pairs at 4.88 Å and 1/3 at 5.06 Å", "energy_meV_per_magnetic_atom": 97}]}, "structure": {"cell": {"a": 4.883, "c": 8.396}, "sites": [["Cr", "2c", "1/3", "2/3", 0.25], ["Rh", "2b", 0, 0, 0], ["As", "2d", "2/3", "1/3", 0.25], ["O", "12i", 0.0148, 0.3563, 0.6306]], "relaxed_in": "r²SCAN+U (U = 1 eV on Cr)", "starting_structure": "a calculated one from the Alexandria database"}, "ground_state": {"method": "r²SCAN+U", "program": "dft", "energy_above_hull_meV_per_atom": 91}, "notes_on_the_results": {"notes": ["By their coarse meshes of k-points, the list's energies can be several meV off.", "This is the lowest state found from 14 collinear starts. The list's distances and energies, per Cr, are from rougher runs with fewer k-points, on the structure relaxed from parallel spins. With the two compared states relaxed and with the full k-points, the best other state lies 39 meV per Cr higher. The list leaves out the state without moments, which lies at +1864.", "The Cr ions lie on a symmetry axis and, by a rough count from the net moment, may have their d level partly filled. Uniform strains that split it led to no clearly lower state, but no run started from a Jahn–Teller distortion that alternates from ion to ion. So r²SCAN+U could have missed a gap that needs such a distortion, or an order of the orbitals or charges.", "The electrons with a U may settle in several states, and this is the lowest that a search found in this cell.", "It is a half-metal, with its gap in the minority spin.", "The crystal comes out as a metal with its U, which suits insulators: a U favours moments, and an order of charges or orbitals that would open a gap can be missed."]}}